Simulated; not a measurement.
{"material": "amorphous As₂₆Se₄₆Te₂₈", "nominal_atomic_percent": {"As": 26.0, "Se": 46.0, "Te": 28.0}, "how_its_cells_were_made": "A learned potential (a NEP) cooled 6 melts of about 100 atoms (starting temperature 1200 K) at 0.7 K/ps, under 0.3 GPa, and another, PET-MAD, annealed them. VASP, in r²SCAN+rVV10 without spin, then relaxed each glass's atoms and volume at 0 K. The melts were cooled under a load, which was chosen to bring six trial glasses near their measured densities. So fast a quench leaves more disorder than a real glass has, and the composition may really crystallise or unmix.", "cell": "Number 3 of 6. One cell's values scatter about the glass's.", "atoms_in_the_cell": {"As": 26, "Se": 46, "Te": 28}, "structure": {"method": "A learned potential's quench, last relaxed in r²SCAN+rVV10 by our DFT code.", "cubic_cell_side_angstrom": 14.593, "positions_angstrom": {"As": [[3.87, 10.31, 1.63], [3.79, 7.62, 13.5], [6.39, 0.5, 13.41], [5.83, 0.13, 6.97], [8.88, 6.41, 8.36], [1.91, 2.65, 9.94], [9.8, 0.72, 13.64], [12.95, 4.01, 2.63], [5.3, 7.13, 6.32], [2.11, 6.1, 4.85], [2.0, 4.29, 8.02], [7.43, 7.4, 14.07], [0.22, 11.06, 8.87], [2.51, 14.41, 5.54], [10.84, 10.2, 14.41], [10.52, 8.91, 10.43], [10.62, 13.63, 7.72], [0.63, 5.48, 11.89], [8.03, 12.27, 12.97], [4.96, 11.73, 5.18], [12.89, 2.9, 13.89], [13.13, 6.31, 5.52], [13.36, 12.37, 12.08], [6.77, 3.84, 0.89], [8.17, 9.12, 5.69], [4.42, 11.19, 12.69]], "Se": [[11.45, 5.41, 3.97], [0.2, 1.44, 1.99], [5.48, 7.68, 0.83], [3.53, 0.62, 7.59], [9.42, 13.82, 11.75], [1.35, 7.82, 11.78], [4.65, 3.36, 4.3], [2.46, 9.39, 14.5], [5.43, 6.38, 8.63], [2.92, 6.17, 2.57], [14.56, 1.21, 7.09], [11.15, 10.78, 9.14], [13.53, 0.75, 0.13], [4.59, 13.96, 4.32], [9.19, 10.09, 12.56], [7.99, 2.35, 13.21], [9.32, 0.16, 6.08], [5.17, 4.34, 13.72], [2.21, 12.09, 2.1], [2.73, 4.49, 11.29], [8.37, 5.67, 0.87], [2.23, 11.52, 10.12], [1.14, 5.27, 14.24], [11.23, 3.5, 1.0], [5.16, 8.97, 12.04], [3.04, 8.03, 5.99], [6.86, 8.92, 3.67], [13.68, 10.31, 10.91], [8.31, 8.45, 9.56], [11.03, 12.59, 0.28], [9.17, 9.58, 1.38], [5.8, 12.35, 7.39], [0.48, 6.13, 8.48], [8.51, 6.73, 5.99], [2.09, 13.6, 13.59], [6.29, 12.08, 11.34], [14.35, 11.24, 13.89], [13.95, 13.3, 8.85], [4.7, 1.15, 11.78], [5.46, 11.54, 0.26], [6.06, 9.24, 7.12], [14.43, 2.08, 10.89], [0.19, 7.24, 3.97], [2.07, 12.13, 6.24], [13.12, 1.8, 3.68], [11.46, 1.79, 12.28]], "Te": [[6.88, 0.52, 9.41], [7.8, 3.08, 9.06], [2.77, 1.45, 13.49], [7.05, 11.49, 3.54], [11.41, 4.53, 10.34], [13.18, 12.08, 1.56], [8.91, 11.66, 8.13], [1.04, 13.72, 11.09], [7.59, 0.19, 2.29], [10.79, 9.21, 3.62], [1.99, 8.01, 9.27], [13.83, 6.76, 0.62], [0.79, 3.32, 5.89], [10.77, 2.35, 5.99], [12.24, 8.71, 6.18], [5.39, 5.41, 2.84], [11.52, 6.67, 8.5], [11.0, 12.03, 3.9], [6.85, 3.14, 5.56], [12.41, 7.41, 13.0], [12.53, 12.58, 6.13], [8.53, 2.54, 3.33], [12.44, 2.1, 8.22], [5.16, 3.85, 8.41], [5.07, 1.02, 1.02], [10.27, 5.72, 12.53], [0.93, 11.22, 4.11], [6.55, 5.75, 12.15]]}}, "density": {"method": "The volume that VASP's r²SCAN+rVV10 gave after the learned potential's quench.", "known_error": "It was about 4% under the measured density in 32 chalcogenide glasses and films.", "g_per_cm3": 4.89}, "thermal_conductivity": {"method": "Calculated by the harmonic theory of Allen and Feldman, in r²SCAN+rVV10 without spin, by our plane-wave PAW DFT code. That relaxed the cell's atoms again at its volume, to 0.003 eV/Å, and found its force constants by perturbation theory, at 300 eV and Γ. They were interpolated to 4×4×4 wavevectors, with the long-ranged forces of the Born charges. A mode's diffusivity sums its couplings to the others by the heat flux, and we gave that sum's delta function a Gaussian's standard deviation of 0.33 meV, which is four spacings of the lower half of the modes. The modes have Bose–Einstein statistics, and the structure is frozen at every temperature. Anharmonicity, the long free paths of sound waves, any electrons' heat and a film's interfaces are left out.", "known_error": "It usually reads low, and it failed its check on changes. For about 35 chalcogenide glasses and films at room temperature, it gave a median of about 0.75 of the measured value, and 0.6 to 1.15 for eight in ten. Most bulk selenides read about 0.7, as did Ge₂Sb₂Te₅, the best-measured film, while one laboratory's films and two Te-rich glasses mostly read high. It followed the changes among bulk Ge–Ga–Se glasses, but among like tellurides it did worse than assuming none. Other temperatures are unchecked, and many such glasses soften or crystallise below 600 K.", "at_300_k_w_per_m_k": 0.135, "along_x_y_and_z_at_300_k_w_per_m_k": [0.131, 0.13, 0.143], "by_temperature_w_per_m_k": {"100 K": 0.125, "150 K": 0.131, "200 K": 0.133, "250 K": 0.134, "300 K": 0.135, "400 K": 0.136, "500 K": 0.136, "600 K": 0.136}}, "dielectric_response": {"method": "Perturbation theory in r²SCAN+rVV10 by our DFT code, on one shifted k-point, with the ions' part from the harmonic modes at Γ. One soft mode can dominate that part in a cell.", "known_error": "These weren't checked against measurements, and defect levels in a quenched cell's gap can inflate them. In 99 chalcogenide cells the electronic constant was a median 6% above that of a method in VASP, and the static one 9%. In this cell, the program warned that the k-points may be too few for this response.", "electronic_dielectric_constant": 11.3, "static_dielectric_constant": 22.3, "mean_born_charges_e": {"As": 2.0, "Se": -1.35, "Te": 0.36}}, "run_times": ["r²SCAN+rVV10 relaxation, perturbation theory with a field and Allen–Feldman sums in our DFT code (100 atoms): 1,246 s on 16 vCPUs (AMD EPYC)."]}